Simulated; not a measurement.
{"formula": "ScNi4In", "space_group": "F-43m", "property": "plasma frequency and Fermi velocity", "method": {"name": "r²SCAN", "program": "The DFT code and BoltzTraP2 26.3.1", "known_error": "In our tests on 28 metals, its plasma frequencies missed the measured ones by 13% in the median and were mostly too high, most of all in the magnets Fe and FeSn, at 1.7 and 2.6 times the measured."}, "notes": ["BoltzTraP2 interpolated the bands from 220 irreducible k-points. The sums over the Fermi surface are at 300 K, without spin–orbit coupling. The plasma frequency is Drude's, unscreened. All electrons are taken to have one mean free path λ, which isn't calculated. Correlations that make electrons heavier are left out."], "structure": {"cell": {"a": 6.834}, "sites": [["Sc", "4a", 0, 0, 0], ["Ni", "16e", 0.6246, 0.6246, 0.6246], ["In", "4c", 0.25, 0.25, 0.25]], "relaxed_in": "r²SCAN", "starting_structure": "a calculated one from the Materials Project"}, "values": {"plasma_frequency_eV": 3.54, "rms_fermi_velocity_1e5_m_per_s": 2.96, "resistivity_times_mean_free_path_1e-16_ohm_m2": 12.0}, "ground_state": {"method": "r²SCAN", "program": "dft", "energy_above_hull_meV_per_atom": 0, "magnetic_order": "none"}, "notes_on_the_results": {"notes": ["On their own k-mesh, these sums have 0.73 states per eV and atom at the Fermi level."]}, "run_times": {"this_property": ["r²SCAN single point with band energies, 5 runs (6 atoms, 8×8×8 k-mesh): from 11 s (bands at 45 k-points) to 27 s (bands at 320 k-points) on 4 vCPUs (AMD EPYC), summing to 92 s.", "BoltzTraP2, band interpolation and Boltzmann transport, 3 runs (6 atoms, 4 bands): from 3 s (45 irreducible k-points) to 5 s (220 irreducible k-points) on 4 vCPUs (Intel Xeon), summing to 12 s.", "Together these used 6.9 vCPU-minutes."]}}